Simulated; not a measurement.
{"formula": "Ba3P3N7", "space_group": "P2/c", "property": "refractive index and optical absorption", "method": {"name": "r²SCAN by independent particles, moved to HSE06's gap, without excitons, local fields, phonons or spin–orbit coupling", "program": "dft", "known_error": "In our tests on 54 crystals with direct gaps over 1.2 eV, it missed the refractive index measured below the gap by 3% on average, while Abbe numbers were about a quarter too high, and absorption near the edge was often only half the measured."}, "notes": ["The onsets share the error of HSE06's gap. In our tests on 150 semiconductors to which it gave 1 to 4 eV, HSE06 missed the measured gap by 0.3 eV on average, and was up to about 1 eV too narrow in ionic ones.", "Coordinates of k are in the reciprocal axes of the conventional cell.", "The remaining notes are on the crystal's structure and ground state.", "The gap in r²SCAN is typically 20 to 30% too narrow, by our tests."], "values": {"refractive_index_at_long_wavelengths": 2.11, "electronic_permittivity": 4.43, "refractive_index_at_589_nm": 2.16, "refractive_index_at_589_nm_by_polarisation": {"along b": 2.14, "at 3° from c": 2.14, "nearly perpendicular to the bc plane": 2.2}, "birefringence_at_long_wavelengths": 0.048, "birefringence_at_589_nm": 0.06, "abbe_number": 29, "onset_of_direct_absorption_at_1_per_μm_eV": 4.1, "onset_above_band_gap_eV": 0.18, "onset_of_direct_absorption_at_10_per_μm_eV": 4.9, "direct_absorption_at_589_nm_per_μm": 0, "efficiency_of_an_ideal_solar_cell_0.5_μm_thick_by_direct_absorption_percent": 0.0}, "structure": {"cell": {"a": 7.162, "b": 7.83, "c": 7.214, "beta": 104.29}, "sites": [["Ba", "2e", 0, 0.0386, 0.25], ["Ba", "4g", 0.2387, 0.394, 0.9589], ["P", "2f", 0.5, 0.1202, 0.25], ["P", "4g", 0.3332, 0.2017, 0.577], ["N", "2f", 0.5, 0.7082, 0.25], ["N", "4g", 0.1244, 0.2772, 0.5696], ["N", "4g", 0.3342, 0.0075, 0.1059], ["N", "4g", 0.3899, 0.2509, 0.3693]], "relaxed_in": "r²SCAN", "starting_structure": "a guess, made by putting other elements into another crystal's structure, and relaxing or resizing it with learned potentials"}, "ground_state": {"method": "r²SCAN", "program": "dft", "energy_above_hull_meV_per_atom": 0, "magnetic_order": "none"}, "notes_on_the_results": {"notes": ["Every transition is moved up by 0.79 eV, which makes the least direct gap 4.10 eV, as in HSE06. The band gap in HSE06 is 3.92 eV, and without phonons nothing is absorbed between the two.", "The transition across r²SCAN's least direct gap, at a point near k = (0.06, 0, 0.44), is weak: its Kane energy 2|p|²/m is 0.51 eV, as a mean over polarisations. That is summed over the 2 transitions within about 0.03 eV of the lowest. The first transition at that point whose mean Kane energy is 1 eV or more lies 1.14 eV higher.", "Some polarisation reaches 1 per μm at 4.10 eV, and at 4.25 eV all of them do, a spread of 0.15 eV. The first polarisation lies along a and the last along b, 90° apart.", "Up to 11 eV, the mean ε₂, smoothed, has peaks of 0.86 at 4.3 eV and 5.2 at 7.2 eV."]}, "run_times": {"this_property": ["HSE06 single point with band energies (26 atoms, 20 k-points, bands at 10 k-points): 45 s on 16 vCPUs (AMD EPYC).", "r²SCAN single point with independent-particle optics, 2 runs (26 atoms, 40 k-points): 39 s (1 k-point for the optics, 72 empty bands) and 19 min (112 empty bands) on 4 vCPUs (AMD EPYC).", "Together these used 89 vCPU-minutes."]}}